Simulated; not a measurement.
{"material": "amorphous La₆₀Hf₄₀ oxide", "family": "amorphous high-κ oxides", "design": {"base": "Hf", "second": "La", "second_percent": 60, "third": null, "third_percent": 0, "fourth": null, "fourth_percent": 0, "nitrogen": 0}, "nominal_atomic_percent": {"Hf": 14.81, "La": 22.22, "O": 62.96}, "method": "One cell of this glass, which learned potentials quenched from the melt and DFT then relaxed. One cell's values scatter about the glass's. Springs kept the hot anions from pairing. So fast a quench leaves more disorder than a real glass has, and the composition may really crystallise or unmix. VASP then calculated the cells in r²SCAN+rVV10 at one k-point, without spin. A cell counts as relaxed if no force is over 0.15 eV/Å. A learned potential proposes how the ions follow a strain or a field, and directions in which it slides are pinned. That can leave one cell's modulus a fifth too high. The moduli are Voigt's averages, an upper bound. Neighbours are counted within 1.32 times the cation's usual distance to its three nearest anions, and their means are over the cations. The mean bond length averages each kind of bond's median. The formation energy is from the elements' crystals and molecules, whose runs had their own cutoff and k-meshes, with no correction. The electrons' responses are plain r²SCAN's. The spectrum is of independent electrons on a finer mesh, with the empty bands raised by HSE06's shift. Tauc's line is fitted where α is 30,000 to 200,000 per cm, and no gap is given where it ends well below the cells' lowest transitions. The index is at 633 nm, from ε∞ in a finite field, with that spectrum's dispersion.", "check_against_measurements": {"summary": "Against measurements on dense films and bulk glasses of oxides and oxynitrides, this method's mean error, and its root-mean-square error in a change, were: density 1% low and 5% (45 cases); Young's modulus 18% low and 21% (29 cases); index 1% high and 3% (34 cases); dielectric constant κ 3% low and 37% (76 cases); Tauc gap 13% low and 23% (31 cases, and 1 with no value). Over amorphous materials of all sorts, they were 1% high and 2% for 50 bond lengths, and 1% high and 13% for 53 coordination numbers. No formation energy or thermal conductivity was compared.", "properties": {"density": {"bar": "met", "least_change_taken_as_resolved": "12%"}, "Young's modulus": {"bar": "missed, with an error in a change of 21% (23% among films), against a bar of 11% and 64% for predicting no change", "least_change_taken_as_resolved": "26%"}, "refractive index": {"bar": "missed, with an error in a change of 4.1% among films, against a bar of 3.5% and 19% for predicting no change", "least_change_taken_as_resolved": "7%"}, "dielectric constant κ": {"bar": "missed, with an error in a change of 37% (45% among films), against a bar of 15% and 90% for predicting no change", "least_change_taken_as_resolved": "57%"}, "Tauc gap": {"bar": "missed, with an error in a change of 23%, against a bar of 9% and 39% for predicting no change", "least_change_taken_as_resolved": "26%"}, "mean bond length": {"bar": "missed, with an error in a change of 2.7% among films, against a bar of 2% and 22% for predicting no change", "least_change_taken_as_resolved": "4%"}, "mean coordination number": {"bar": "missed, with an error in a change of 13% (15% among films), against a bar of 10% and 69% for predicting no change", "least_change_taken_as_resolved": "17%"}}}, "known_limit": "In the comparison with measurements, five of nine films with much La or Zr had a calculated κ of 1.6 to 1.8 times the measured one, though two of LaLuO₃ had a third too little. So a rise in κ that comes from adding either may not be real.", "atoms_in_the_cell": {"Hf": 14, "La": 22, "O": 61}, "density_g_per_cm3": 7.262, "youngs_modulus_gpa": 100.341, "mean_coordination": 6.444, "mean_bond_length_angstrom": 2.34, "formation_energy_ev_per_atom": -3.734, "static_dielectric_constant": 22.099, "refractive_index": 2.058, "tauc_gap_ev": 5.127, "bulk_modulus_gpa": 99.85, "shear_modulus_gpa": 37.651, "electronic_dielectric_constant": 4.11, "hse06_gap_between_levels_at_gamma_ev": 4.992, "failures": [], "structure_from_the_learned_potential": {"cubic_cell_side_angstrom": 11.433, "positions_angstrom": {"Hf": [[11.312, 8.497, 0.744], [0.918, 5.316, 0.562], [2.32, 11.291, 5.321], [10.644, 0.019, 10.952], [0.271, 5.454, 3.645], [5.262, 1.739, 1.151], [11.117, 0.46, 2.708], [4.522, 0.79, 8.214], [7.74, 8.883, 4.983], [2.848, 10.659, 2.431], [2.472, 6.42, 6.458], [7.661, 1.328, 10.438], [8.653, 6.77, 2.661], [8.34, 6.15, 7.181]], "La": [[11.059, 7.073, 8.537], [5.13, 5.013, 1.344], [1.508, 3.253, 7.183], [4.688, 9.935, 10.995], [7.814, 9.803, 8.624], [9.992, 0.329, 6.565], [9.652, 3.356, 5.027], [2.957, 7.496, 2.943], [2.885, 3.141, 3.887], [5.016, 4.044, 9.23], [1.611, 10.194, 8.668], [4.763, 8.769, 7.161], [7.898, 9.855, 1.27], [2.987, 6.62, 9.886], [8.95, 3.486, 1.418], [2.227, 1.84, 10.878], [11.284, 8.772, 5.213], [7.608, 6.513, 10.526], [6.151, 0.52, 4.691], [5.561, 5.759, 5.245], [7.454, 2.741, 7.46], [10.415, 3.357, 9.566]], "O": [[8.653, 10.857, 10.643], [5.881, 1.81, 9.417], [3.972, 11.342, 4.04], [6.765, 8.653, 10.871], [7.852, 4.678, 5.805], [3.4, 8.736, 9.446], [1.4, 5.498, 7.962], [5.264, 5.854, 10.628], [1.316, 4.357, 2.362], [3.242, 0.061, 9.732], [2.412, 1.817, 5.69], [6.943, 2.69, 0.61], [4.223, 3.128, 0.144], [4.171, 9.225, 1.905], [3.472, 10.838, 6.962], [6.916, 7.46, 6.391], [10.058, 2.094, 2.975], [9.714, 5.163, 3.311], [9.538, 1.737, 11.314], [6.38, 0.166, 0.414], [4.247, 5.426, 3.356], [7.38, 10.263, 3.542], [8.155, 3.183, 9.704], [0.564, 0.828, 0.797], [6.382, 10.038, 6.038], [0.746, 10.808, 6.573], [1.988, 9.601, 4.134], [8.24, 1.581, 5.511], [9.241, 7.797, 0.975], [3.94, 7.47, 5.314], [0.294, 0.865, 9.454], [1.583, 0.762, 3.34], [3.626, 0.478, 1.025], [8.617, 7.619, 8.757], [11.251, 9.538, 10.339], [9.432, 8.219, 3.834], [5.144, 2.465, 2.97], [9.108, 9.581, 6.401], [3.311, 2.49, 8.588], [10.513, 2.654, 7.142], [5.616, 10.519, 8.779], [1.318, 6.768, 4.689], [2.91, 6.124, 0.812], [4.057, 6.436, 7.78], [0.639, 7.042, 10.836], [1.432, 8.107, 7.257], [10.07, 6.823, 6.36], [10.631, 10.977, 4.366], [6.787, 5.13, 8.226], [5.498, 1.726, 6.684], [9.651, 5.234, 8.548], [1.421, 4.077, 10.516], [7.53, 5.552, 1.391], [0.52, 3.98, 4.945], [1.488, 9.393, 1.462], [10.426, 4.709, 0.219], [7.009, 7.235, 3.688], [10.291, 10.38, 1.402], [8.363, 0.742, 8.449], [0.305, 6.862, 2.062], [3.148, 4.579, 5.819]]}}, "structure_relaxed_by_dft": {"cubic_cell_side_angstrom": 11.43, "positions_angstrom": {"Hf": [[11.316, 8.495, 0.733], [0.917, 5.318, 0.545], [2.308, 11.298, 5.311], [10.643, 0.026, 10.941], [0.272, 5.463, 3.625], [5.25, 1.713, 1.181], [11.121, 0.466, 2.693], [4.512, 0.778, 8.207], [7.738, 8.887, 4.987], [2.846, 10.656, 2.432], [2.439, 6.435, 6.454], [7.647, 1.333, 10.451], [8.647, 6.777, 2.692], [8.334, 6.139, 7.151]], "La": [[11.04, 7.054, 8.539], [5.136, 5.001, 1.37], [1.517, 3.255, 7.2], [4.694, 9.927, 10.994], [7.815, 9.801, 8.615], [10.006, 0.346, 6.588], [9.675, 3.345, 5.003], [2.978, 7.489, 2.966], [2.886, 3.171, 3.903], [5.091, 4.003, 9.258], [1.614, 10.184, 8.674], [4.754, 8.783, 7.149], [7.908, 9.856, 1.284], [3.026, 6.59, 9.876], [8.954, 3.505, 1.397], [2.235, 1.842, 10.86], [11.289, 8.791, 5.22], [7.676, 6.54, 10.591], [6.148, 0.521, 4.69], [5.521, 5.718, 5.381], [7.452, 2.717, 7.427], [10.378, 3.353, 9.549]], "O": [[8.65, 10.87, 10.652], [5.877, 1.758, 9.421], [3.971, 11.314, 4.047], [6.776, 8.655, 10.896], [7.904, 4.687, 5.717], [3.395, 8.716, 9.458], [1.381, 5.499, 7.959], [5.35, 5.836, 10.63], [1.313, 4.351, 2.344], [3.244, 0.058, 9.724], [2.385, 1.822, 5.689], [6.939, 2.674, 0.64], [4.218, 3.111, 0.188], [4.162, 9.217, 1.899], [3.461, 10.845, 6.961], [6.91, 7.481, 6.418], [10.046, 2.096, 2.942], [9.721, 5.167, 3.303], [9.546, 1.766, 11.272], [6.384, 0.158, 0.421], [4.252, 5.39, 3.394], [7.373, 10.273, 3.537], [8.065, 3.234, 9.725], [0.57, 0.839, 0.783], [6.405, 10.054, 6.051], [0.753, 10.796, 6.578], [1.975, 9.599, 4.129], [8.248, 1.56, 5.509], [9.244, 7.784, 0.976], [3.913, 7.474, 5.316], [0.284, 0.862, 9.434], [1.591, 0.766, 3.332], [3.628, 0.464, 1.018], [8.598, 7.618, 8.741], [11.24, 9.536, 10.316], [9.445, 8.249, 3.827], [5.134, 2.43, 3.001], [9.127, 9.575, 6.424], [3.333, 2.49, 8.592], [10.507, 2.672, 7.14], [5.614, 10.498, 8.768], [1.317, 6.77, 4.688], [2.92, 6.101, 0.795], [4.055, 6.457, 7.748], [0.66, 7.043, 10.817], [1.396, 8.102, 7.257], [10.066, 6.796, 6.347], [10.659, 11.016, 4.374], [6.671, 5.045, 7.975], [5.489, 1.714, 6.675], [9.559, 5.24, 8.562], [1.376, 4.06, 10.492], [7.525, 5.559, 1.43], [0.539, 4.002, 4.938], [1.473, 9.405, 1.466], [10.399, 4.76, 0.186], [7.023, 7.267, 3.724], [10.297, 10.384, 1.393], [8.396, 0.764, 8.475], [0.321, 6.867, 2.049], [3.157, 4.588, 5.85]]}}, "run_times": ["melt and quench on the learned potential PET-MAD-S 1.6 (with VASP's single points, to correct its pressure), 6 runs (97 to 100 atoms): 5,620 to 12,018 s each on 4 vCPUs (AMD EPYC, Intel Xeon).", "r²SCAN+rVV10 relaxation in VASP, 6 runs (97 to 100 atoms): 578 to 1,209 s each on 16 vCPUs (AMD EPYC, Intel Xeon).", "r²SCAN response to a field in VASP, 4 runs (97 to 100 atoms): 2,105 to 3,706 s each on 16 vCPUs (AMD EPYC, Intel Xeon).", "r²SCAN+rVV10 force constants in VASP, 4 runs (97 to 100 atoms): 1,093 to 2,041 s each on 16 vCPUs (AMD EPYC, Intel Xeon).", "r²SCAN+rVV10 elastic constants in VASP, 6 runs (97 to 100 atoms): 2,264 to 6,349 s each on 16 vCPUs (AMD EPYC, Intel Xeon).", "HSE06 levels in VASP, 4 runs (97 to 100 atoms): 337 to 788 s each on 16 vCPUs (AMD EPYC, Intel Xeon).", "r²SCAN optical spectrum in VASP, 4 runs (97 to 100 atoms): 952 to 1,481 s each on 16 vCPUs (AMD EPYC)."]}